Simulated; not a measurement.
{"formula": "HgBiAs", "space_group": "R3m", "property": "relaxed structure and formation energy", "method": {"name": "r²SCAN+rVV10", "program": "dft", "known_error": "On compounds with a large volume per atom in our tests, it missed measured formation enthalpies by 0.06 eV per atom and volumes by 1.7% on average. Its competing phases and elements may have used any of our builds. Put on one zero, their energies agreed within 0.13 meV per atom in nine of ten, but about one magnetic run in fifty ended in another state."}, "notes": ["A learned potential took the relaxation's first steps, and DFT finished it. No distortion of lower symmetry was looked for, except any that an order of spins or orbitals brings, so the crystal may be unstable against one.", "The values with spin–orbit coupling rest on a further run, with no atom moved. All the others leave it out. In our tests on four compounds of Pb, formation energies lay 0.12 eV per atom below measured enthalpies on average without the coupling, and 0.03 below with it.", "The hull is built from a list of measured and predicted phases of these elements, in the same method. Most of those were relaxed by a learned potential and then loosely by DFT, which in a few left the potential's cell as it was.", "Without spin–orbit coupling, which lowers free atoms of Tl, Pb, Bi and Po, the cohesive energy is too high.", "The states at the Fermi level are averaged over about 0.1 eV.", "Our list of phases has no other structure of this formula, so none was compared."], "structure": {"cell": {"a": 4.018, "c": 18.947}, "sites": [["Hg", "3a", 0, 0, 0], ["Bi", "3a", 0, 0, 0.4704], ["As", "3a", 0, 0, 0.2185]], "relaxed_in": "r²SCAN+rVV10", "before_relaxation": {"source": "a calculated one from the Alexandria database", "space_group": "R3m", "cell": {"a": 4.09, "c": 19.911}, "sites": [["Hg", "3a", 0, 0, 0], ["Bi", "3a", 0, 0, 0.4712], ["As", "3a", 0, 0, 0.215]]}}, "values": {"formation_energy_eV_per_atom": 0.073, "energy_above_hull_meV_per_atom": 104, "cohesive_energy_eV_per_atom": 2.04, "band_gap_eV": 0.0, "states_at_fermi_level_per_eV_per_atom": 0.17, "unenhanced_sommerfeld_coefficient_mJ_per_K2_per_mol_of_atoms": 0.4, "density_g_per_cm3": 9.11, "volume_Å3_per_atom": 29.43, "magnetic_order": "none", "formation_energy_with_spin_orbit_eV_per_atom": 0.123, "band_gap_with_spin_orbit_eV": 0.0, "states_at_fermi_level_with_spin_orbit_per_eV_per_atom": 0.2, "dimensions_of_bonding": 3, "is_polar": true, "nearest_neighbours_Å": {"Bi–As": 2.79, "Hg–As": 3.18}, "neighbours": {"Hg": "3 As at 3.18 Å and 3 Bi at 3.48 Å", "Bi": "3 As at 2.79 Å and 3 Hg at 3.48 Å", "As": "3 Bi at 2.79 Å and 3 Hg at 3.18 Å [AsBi₃ trigonal pyramid]"}, "lowest_mixture_of_other_formulas": [{"formula": "BiAs", "space_group": "R3m", "share_of_atoms": 0.667, "formation_energy_eV_per_atom": -0.046, "structure_is_by_analogy": true}, {"formula": "Hg", "share_of_atoms": 0.333}], "energy_above_that_mixture_meV_per_atom": 104}, "notes_on_the_results": {"notes": ["Through its 3 As, Hg shares edges with 3 Bi, and corners with 6 Hg (Hg–As–Hg 78°) and 3 Bi. Through its 3 As, Bi shares edges with 3 Hg, and corners with 3 Hg and 6 Bi (Bi–As–Bi 92°).", "The formation energy is relative to solid Hg, rhombohedral Bi and grey As.", "No lower state came from starting with parallel spins.", "Its electrons could fill whole bands, but these overlap the next by at least 0.86 eV."]}, "run_times": {"relaxation_and_ground_state": ["The learned potential PET-MAD, first guess at the structure, which DFT may not use (3 atoms): 11 s on 4 vCPUs (Intel Xeon).", "r²SCAN+rVV10 single point, 4 runs (3 atoms): from 6 s (108 k-points, spin-polarised) to 10 s (392 k-points, spin-polarised, light settings) on 4 vCPUs (AMD EPYC), summing to 31 s.", "r²SCAN+rVV10 relaxation, 2 runs (3 atoms, 500 k-points): 12 s (2 steps) and 16 s (8 steps) on 4 vCPUs (AMD EPYC).", "r²SCAN+rVV10 relaxation (3 atoms, 2,704 k-points, 6 steps): 18 s on 16 vCPUs (AMD EPYC).", "r²SCAN+rVV10 single point with band energies (3 atoms, 500 k-points, bands at 264 k-points): 13 s on 4 vCPUs (AMD EPYC).", "r²SCAN+rVV10 single point with density of states (3 atoms, 1,568 k-points): 19 s on 4 vCPUs (AMD EPYC).", "r²SCAN+rVV10+SOC single point with density of states (3 atoms, 1,568 k-points): 22 s on 16 vCPUs (AMD EPYC).", "Together these used 17 vCPU-minutes."]}}